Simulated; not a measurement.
{"formula": "Y3InC", "space_group": "Pm-3m", "property": "Raman spectrum", "method": {"name": "harmonic modes at Γ, from force constants by perturbation theory in r²SCAN", "program": "The DFT code, with our own scripts for the modes and their symmetries", "known_error": "In our tests on 8 metals, half of 23 measured Raman lines were met within 2.1%, but three were 13 to 15% off."}, "notes": ["The k-points can move a metal's low modes far: in our tests a denser mesh raised one by half in one metal, and made a large imaginary one real in another."], "caution": "The crystal's structure or ground state is in some doubt; see the notes after the results.", "structure": {"cell": {"a": 4.919}, "sites": [["Y", "3c", 0, 0.5, 0.5], ["In", "1a", 0, 0, 0], ["C", "1b", 0.5, 0.5, 0.5]], "relaxed_in": "r²SCAN", "starting_structure": "a calculated one from the Materials Project"}, "values": {"lines_allowed_by_symmetry": 0, "strongest_line_cm-1": null, "strongest_line_percent_of_area": null, "strongest_line_efficiency_1e-9_per_cm_per_sr": 0, "total_efficiency_1e-9_per_cm_per_sr": 0, "lines": [], "optical_modes_by_where_symmetry_allows_them": {"infrared": "3T1u", "neither Raman nor infrared": "T2u"}}, "ground_state": {"method": "r²SCAN", "program": "dft", "energy_above_hull_meV_per_atom": 0, "magnetic_order": "none"}, "notes_on_the_results": {"notes": ["There is no first-order Raman line. Weaker scattering by pairs of phonons isn't calculated.", "A separate calculation of its harmonic spectrum, by frozen waves, found no imaginary mode at its own wavevectors.", "The remaining notes are on the crystal's structure and ground state.", "The ground state's bands, in r²SCAN, touch or overlap only slightly, and that functional can close a real gap."]}, "run_times": {"this_property": ["r²SCAN DFPT Γ-point phonons with their ground state (5 atoms, 686 k-points): 69 s on 16 vCPUs (Intel Xeon)."]}}